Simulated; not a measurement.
{"series": "The ions of Hf(NMe2)₄₋ₙ(OEt)ₙ, in the gas", "what_changes": "the number of NMe2 ligands that OEt replaces, n", "about": "These values are gathered from the members' own records, and the series may have further members that aren't given here. A pair of members is compared in the methods that have both. The methods disagree on it if two put it in opposite orders, each by more than any stated margin, and it's otherwise too close to tell if one is within that margin. Signs are counted likewise. A percentage is null where the mean size is within the margin. Agreement between methods doesn't show that they're right.", "quantities": [{"quantity": "the vertical ionisation energy, in eV", "methods_and_checks": ["Single points in PySCF, in a triple-zeta basis with diffuse functions (quadruple zeta for CCSD(T)), on ωB97X-D3(BJ) structures, with a shared spin–orbit shift and, unless the value is vertical, zero-point energy. A member may never have been made. The check that follows covers only the members that are marked as within it. On 24 measured vertical ionisation energies of transition metals' compounds (d⁰ and d¹⁰ halides and oxides, metallocenes and two carbonyls), ωB97M-V is off by a mean of 0.22 eV (2.3%), which passes the limit of 5% that was set beforehand, as do its trends."], "members": [{"member": "Hf(NMe2)4", "ωB97M-V": 7.58, "PBE0-D3(BJ)": 7.06, "r²SCAN-D4": 6.7, "B2GP-PLYP-D3(BJ)": 7.54}, {"member": "Hf(NMe2)3(OEt)", "ωB97M-V": 7.71, "PBE0-D3(BJ)": 7.3, "r²SCAN-D4": 6.98, "B2GP-PLYP-D3(BJ)": 7.67}, {"member": "Hf(OEt)4", "ωB97M-V": 9.46, "PBE0-D3(BJ)": 8.82, "r²SCAN-D4": 8.34, "B2GP-PLYP-D3(BJ)": 9.33}], "agreement": {"margin": 0.05, "all methods": {"on_each_member's_sign": {"agree": 3, "disagree": 0}, "on_each_pair's_order": {"agree": 3, "disagree": 0}}, "PBE0-D3(BJ) against ωB97M-V": {"on_each_member's_sign": {"agree": 3, "disagree": 0}, "on_each_pair's_order": {"agree": 3, "disagree": 0}, "mean_difference": -0.523, "mean_absolute_difference_as_percent_of_the_mean_size": 6.3, "mean_absolute_difference_in_changes_between_members_as_percent_of_their_mean_size": 12.2}, "r²SCAN-D4 against ωB97M-V": {"on_each_member's_sign": {"agree": 3, "disagree": 0}, "on_each_pair's_order": {"agree": 3, "disagree": 0}, "mean_difference": -0.91, "mean_absolute_difference_as_percent_of_the_mean_size": 11.0, "mean_absolute_difference_in_changes_between_members_as_percent_of_their_mean_size": 20.7}, "B2GP-PLYP-D3(BJ) against ωB97M-V": {"on_each_member's_sign": {"agree": 3, "disagree": 0}, "on_each_pair's_order": {"agree": 3, "disagree": 0}, "mean_difference": -0.07, "mean_absolute_difference_as_percent_of_the_mean_size": 0.8, "mean_absolute_difference_in_changes_between_members_as_percent_of_their_mean_size": 4.8}}}, {"quantity": "the adiabatic ionisation energy, in eV", "methods_and_checks": ["Single points in PySCF, in a triple-zeta basis with diffuse functions (quadruple zeta for CCSD(T)), on ωB97X-D3(BJ) structures, with a shared spin–orbit shift and, unless the value is vertical, zero-point energy. A member may never have been made. Each ion has the lowest form that any start reached. Other isomers weren't searched for, and may lie lower. The check that follows covers only the members that are marked as within it. On 23 measured adiabatic ionisation energies of transition metals' compounds (small oxides, carbonyls, Cp compounds and three monofluorides), ωB97M-V is off by a mean of 0.22 eV (2.9%), which passes the limit of 5% that was set beforehand, as do its trends."], "members": [{"member": "Hf(NMe2)4", "ωB97M-V": 6.95, "PBE0-D3(BJ)": 6.75, "r²SCAN-D4": 6.57, "B2GP-PLYP-D3(BJ)": 6.89}, {"member": "Hf(NMe2)3(OEt)", "ωB97M-V": 6.99, "PBE0-D3(BJ)": 6.78, "r²SCAN-D4": 6.62, "B2GP-PLYP-D3(BJ)": 6.93}, {"member": "Hf(OEt)4", "note": "In r²SCAN-D4 the adiabatic ionisation energy is above the vertical one, by up to 0.13 eV in electronic energy, which a method's own lowest structures and states couldn't give. These are single points on ωB97X-D3(BJ)'s, so at least one of the two values is poor there.", "ωB97M-V": 8.82, "PBE0-D3(BJ)": 8.61, "r²SCAN-D4": 8.43, "B2GP-PLYP-D3(BJ)": 8.89}], "agreement": {"margin": 0.05, "all methods": {"on_each_member's_sign": {"agree": 3, "disagree": 0}, "on_each_pair's_order": {"agree": 2, "disagree": 0, "too_close_to_tell": 1}}, "PBE0-D3(BJ) against ωB97M-V": {"on_each_member's_sign": {"agree": 3, "disagree": 0}, "on_each_pair's_order": {"agree": 2, "disagree": 0, "too_close_to_tell": 1}, "mean_difference": -0.207, "mean_absolute_difference_as_percent_of_the_mean_size": 2.7, "mean_absolute_difference_in_changes_between_members_as_percent_of_their_mean_size": 0.5}, "r²SCAN-D4 against ωB97M-V": {"on_each_member's_sign": {"agree": 3, "disagree": 0}, "on_each_pair's_order": {"agree": 2, "disagree": 0, "too_close_to_tell": 1}, "mean_difference": -0.38, "mean_absolute_difference_as_percent_of_the_mean_size": 5.0, "mean_absolute_difference_in_changes_between_members_as_percent_of_their_mean_size": 1.1}, "B2GP-PLYP-D3(BJ) against ωB97M-V": {"on_each_member's_sign": {"agree": 3, "disagree": 0}, "on_each_pair's_order": {"agree": 2, "disagree": 0, "too_close_to_tell": 1}, "mean_difference": -0.0167, "mean_absolute_difference_as_percent_of_the_mean_size": 0.8, "mean_absolute_difference_in_changes_between_members_as_percent_of_their_mean_size": 7.0}}}, {"quantity": "the adiabatic electron affinity, in eV", "methods_and_checks": ["Single points in PySCF, in a triple-zeta basis with diffuse functions (quadruple zeta for CCSD(T)), on ωB97X-D3(BJ) structures, with a shared spin–orbit shift and, unless the value is vertical, zero-point energy. A member may never have been made. Each ion has the lowest form that any start reached. Other isomers weren't searched for, and may lie lower. The check that follows covers only the members that are marked as within it. On 36 measured adiabatic electron affinities of transition metals' compounds (mostly oxides and carbonyls, with only two halides), ωB97M-V is off by a mean of 0.20 eV (9.8%), which passes the limit of 12% that was set beforehand, as do its trends."], "members": [{"member": "Hf(NMe2)4", "note": "In ωB97M-V the anion lies above the neutral and a free electron, so it's at best metastable.", "ωB97M-V": -0.72, "PBE0-D3(BJ)": -0.66, "r²SCAN-D4": -0.55, "B2GP-PLYP-D3(BJ)": -0.73}, {"member": "Hf(NMe2)3(OEt)", "note": "The lowest form found of Hf(NMe2)3(OEt)⁻ doesn't hold its electron in ωB97M-V."}, {"member": "Hf(OEt)4", "note": "In ωB97M-V the anion lies above the neutral and a free electron, so it's at best metastable.", "ωB97M-V": -0.73, "PBE0-D3(BJ)": -0.7, "r²SCAN-D4": -0.59, "B2GP-PLYP-D3(BJ)": -0.78}], "agreement": {"margin": 0.05, "all methods": {"on_each_member's_sign": {"agree": 2, "disagree": 0}, "on_each_pair's_order": {"agree": 0, "disagree": 0, "too_close_to_tell": 1}}, "PBE0-D3(BJ) against ωB97M-V": {"on_each_member's_sign": {"agree": 2, "disagree": 0}, "on_each_pair's_order": {"agree": 0, "disagree": 0, "too_close_to_tell": 1}, "mean_difference": 0.045, "mean_absolute_difference_as_percent_of_the_mean_size": 6.2, "mean_absolute_difference_in_changes_between_members_as_percent_of_their_mean_size": null}, "r²SCAN-D4 against ωB97M-V": {"on_each_member's_sign": {"agree": 2, "disagree": 0}, "on_each_pair's_order": {"agree": 0, "disagree": 0, "too_close_to_tell": 1}, "mean_difference": 0.155, "mean_absolute_difference_as_percent_of_the_mean_size": 21.4, "mean_absolute_difference_in_changes_between_members_as_percent_of_their_mean_size": null}, "B2GP-PLYP-D3(BJ) against ωB97M-V": {"on_each_member's_sign": {"agree": 2, "disagree": 0}, "on_each_pair's_order": {"agree": 0, "disagree": 0, "too_close_to_tell": 1}, "mean_difference": -0.03, "mean_absolute_difference_as_percent_of_the_mean_size": 4.1, "mean_absolute_difference_in_changes_between_members_as_percent_of_their_mean_size": null}}}, {"quantity": "the peak of the total cross section for ionisation by electrons, in Å²", "methods_and_checks": ["The binary-encounter-Bethe (BEB) model, on PySCF's Hartree–Fock orbitals with its threshold moved to DFT's ionisation energy, or on G₀W₀'s levels from ωB97X-D3(BJ). Both have core potentials beyond Ne. On 1 measured peak cross section of a transition metal's compound, BEB on Hartree–Fock's levels is off by 0.30 Å² (2.0%), but that is too few to judge."], "members": [{"member": "Hf(NMe2)4", "BEB on Hartree–Fock's levels": 35.7, "BEB on G₀W₀'s levels": 40.8}, {"member": "Hf(NMe2)3(OEt)", "BEB on Hartree–Fock's levels": 34.1, "BEB on G₀W₀'s levels": 39.4}, {"member": "Hf(OEt)4", "BEB on Hartree–Fock's levels": 31.4, "BEB on G₀W₀'s levels": 35.7}], "agreement": {"BEB on G₀W₀'s levels against BEB on Hartree–Fock's levels": {"on_each_member's_sign": {"agree": 3, "disagree": 0}, "on_each_pair's_order": {"agree": 3, "disagree": 0}, "mean_difference": 4.9, "mean_absolute_difference_as_percent_of_the_mean_size": 14.5, "mean_absolute_difference_in_changes_between_members_as_percent_of_their_mean_size": 23.3}}}, {"quantity": "the mean static electronic polarisability, in Å³", "methods_and_checks": ["ωB97M-V without its VV10 term, in PySCF, with all electrons in x2c-TZVPPall and diffuse functions. The polarisability is the electronic part alone, from the dipole in small static fields. The check that follows covers only the members that are marked as within it. On 16 measured polarisabilities (of hydrides, halides, three metallocenes and OsO4), ωB97M-V is off by a mean of 0.31 Å³ (3.6%), which passes the limit of 6% that was set beforehand, as do its trends."], "members": [{"member": "Hf(NMe2)4", "ωB97M-V": 27.3}, {"member": "Hf(NMe2)3(OEt)", "ωB97M-V": 26.4}, {"member": "Hf(OEt)4", "ωB97M-V": 23.8}]}]}